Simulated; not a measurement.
{"step": "Sc(Me-amd)Cp2* → Sc(CH3NC(CH3)NCH2)Cp2* + H*", "covered_by": "Me-amd*, 4 in the cell, or 2.0 a nm²", "abbreviations": {"Me-amd": "N,N'-dimethylacetamidinate, C4H9N2", "Cp": "cyclopentadienyl, C5H5"}, "face": "Al₃Sc(111)", "about": "Part of a network of reactions for the thermal atomic layer deposition of Al3Sc on itself. The slab was cut from the crystal at rev-vdW-DF2's lattice (a = 4.094 Å), and is 7.3 Å thick, with its lowest 50% of atoms held and Al and Sc outermost. In rev-vdW-DF2 it had the lowest surface energy of 9 endings of 5 low-index faces that aren't polar, each in its smallest cell, at chemical potentials midway between those of the film's equilibria with its two neighbouring solids. In rev-vdW-DF2's tests of this slab with Cl, CO and an adatom, a finer k-mesh than the energies' moved an energy of adsorption by up to 0.03 eV (2.3%), a wider cell (where the site was the same) by 0.04 eV (2.8%), and more held layers by 0.11 eV (7.6%), where the percentages are of those energies' mean size.", "method": "Plane-wave PAW DFT in our DFT code. rev-vdW-DF2 made the structures and vibrations, from starts that learned potentials proposed, and r²SCAN+rVV10, optB88-vdW and RPBE are single points on those structures. optB88-vdW is close kin to rev-vdW-DF2, so their agreement shows little. RPBE has no dispersion, so it binds large fragments too weakly, to the slab and to each other. A star marks what is adsorbed. Energies are electronic, with no zero-point energy unless they say so. PET-MAD ran with D3 dispersion. The slab is Al84Sc28, with its lowest 56 atoms held, in a cell of 2.03 nm² by 30 Å, with a dipole correction. Its k-mesh is 2×2 shifted for structures and 2×2 shifted for energies, which are extrapolated from a Gaussian smearing of 0.2 eV. Each energy had a search for lower electronic states. rev-vdW-DF2's also tested for a magnet, and the other methods have spin only where it found one. In a bond or a structure the slab's atoms are marked (s) and the layer's (l), and z is from the slab's highest atom under the layer alone. Atoms count as bonded within 1.22 times the sum of their covalent radii plus 0.1 Å, and hollows of different stacking aren't told apart. Wavenumbers are with the slab held still, so by the reduced mass the stretch of a bond to one of its atoms is too low, by up to about half where that atom is much the lighter. The layer is held still too, so the stretch of a heavy atom's bond to one of its light atoms can be several times too low. The layer's copies are spectators, and whatever the equation names is added to them. Every structure has that same count, which stay whole on the slab but are arranged anew, and its energy is taken against the layer alone, as its own search arranged it, which needn't be the lowest way. What is added can squeeze the spectators into the rest of a small cell, which can cost more than on a wide face at this coverage. Only a metal atom that is added, bare or in a complex, may bond to spectators, and not if one of its ligands is their like. Any other bond to one counts as another species, and so as another step. Whether such a layer would form, or last at a process's temperature, isn't tested here. Each reactant and product is at its lowest found, in a cell of its own with the whole layer. But Sc(Me-amd)Cp2* was sought by landing the free molecule, so a lower form may lie behind a barrier. A path may pass through such a form, and the values still count from the given one.", "the_layer_alone_in_rev-vdW-DF2": {"copies_by_their_bonds": {"C to 1 Al and 1 Sc; N to 1 Al and 1 Sc (×2)": 3, "N to 1 Al; N to 1 Sc": 1}}, "search": "The learned potential PET-MAD began 18 scans and 40 guesses with the bonds half made, tried tops in 80 further arrangements of the spectators, and refined the lowest. A further search put DFT's top on the clean face among the spectators. DFT tried only the lowest few paths, and a lower one may exist. Moves between sites, of the spectators too, are taken to be faster than the step.", "known_errors": ["Against 15 barriers of small molecules on Ru, Rh, Ir and NiAl, derived from measurements (three are those of functionals that match molecular beams, one of them RPBE), the mean absolute error was 0.41 eV (46% of the mean size) in rev-vdW-DF2, 0.50 (55%) in r²SCAN+rVV10, 0.35 (39%) in optB88-vdW and 0.16 (18%) in RPBE. On average rev-vdW-DF2 put the 7 from the gas 0.56 eV (77%) too low, the 5 splittings on the surface 0.29 eV (31%) too low and the 3 recombinations 0.28 eV (22%) too high. In rev-vdW-DF2, 29 differences between them of over 0.2 eV (0.87 on average) were 58% off, and 86% had the right sign. So rev-vdW-DF2 missed our pass mark (0.2 eV and 25%, with differences under 50% off and 85% right in sign). RPBE met it. Trends between faces are barely tested. No measured case had a halogen, a precursor or a large ligand, or was on Mo or a silicide.", "In all 26 whole reactions that were checked against tabulated enthalpies (of metal halides, carbonyls and RuO₄), all four methods put the way from the gaseous precursor to the film too far uphill, by a mean 1.6 to 1.9 eV a molecule (47% to 57% of the mean size). Their spread doesn't show this error, and how it's shared among the steps is unknown.", "That check is of clean faces. Among spectators only two values were checked, water's binding among O on Ru and CO's barrier to burning among O on Rh (with 0.44 of a layer, against the measured 0.5), and the mean absolute error was 0.18 eV (20% of the mean size) in rev-vdW-DF2, 0.33 (37%) in r²SCAN+rVV10, 0.18 (21%) in optB88-vdW and 0.27 (30%) in RPBE. These are too few for a pass.", "A lower arrangement may exist. A fragment that is no step's reactant has seldom had such a start.", "Of 161 random states and tops on covered faces, a search twice as long from another seed found one lower by over 0.1 eV for 29 (18%), by 1.12 eV at most, and only a higher one for 25. It found one for 1 of the 2 that had none.", "In 14 random cases with no spin in the narrower cells, VASP's r²SCAN+rVV10 gave the saddles' heights over their two ends within 0.008 eV of this program's on average (1.0% of their mean size), and 0.04 eV at worst."], "outcome": "The top is a saddle that was converged on DFT's forces, with a negative curvature along its mode. DFT relaxations from its two sides gave the structures before and after it. Those could stop at 0.05 eV/Å, so either may be a shelf and no true minimum.", "top_above_the_reactants_eV": {"covered": {"rev-vdW-DF2": 1.33, "r²SCAN+rVV10": 1.51, "optB88-vdW": 1.25, "RPBE": 0.59, "range": "0.92 eV, 79% of their mean size (0.26 eV without RPBE)"}, "clean": {"rev-vdW-DF2": 1.26, "r²SCAN+rVV10": 1.34, "optB88-vdW": 1.22, "RPBE": 1.27}}, "top_above_the_free_molecule_eV": {"covered": {"rev-vdW-DF2": 0.38, "r²SCAN+rVV10": 0.56, "optB88-vdW": 0.06, "RPBE": 1.85, "range": "1.79 eV, 251% of their mean size (0.50 eV without RPBE)", "signs": "agree"}, "clean": {"rev-vdW-DF2": 0.01, "r²SCAN+rVV10": 0.04, "optB88-vdW": -0.1, "RPBE": 1.41}}, "rise_of_the_top_from_the_clean_face_eV": {"rev-vdW-DF2": 0.37, "r²SCAN+rVV10": 0.51, "optB88-vdW": 0.16, "RPBE": 0.44, "range": "0.35 eV, 95% of their mean size (0.35 eV without RPBE)", "signs": "agree"}, "rates": {"about": "By transition-state theory, at kT/h over the highest in free energy of the top and the two sides, with no tunnelling, diffusion or count of equivalent paths. Where two fragments meet, a constant is per site, and is to be multiplied by both coverages. The adsorbate's atoms vibrate harmonically on a rigid slab, with imaginary modes and those under 50 cm⁻¹ raised to that, which understates the entropy of what is loosely bound. They leave out the layer's own vibrations and the entropy of its arrangements. The products apart have no energy here, so no rise to them is counted.", "°C": [200, 300, 400], "forward": {"rev-vdW-DF2_zero_point_change_to_the_top_eV": -0.23, "rev-vdW-DF2_prefactor_over_the_top_at_300_°C_per_s": "1.3e+13", "log10_rate_constant_per_s": {"rev-vdW-DF2": [1.3, 3.4, 4.9], "r²SCAN+rVV10": [-0.6, 1.8, 3.6], "optB88-vdW": [2.2, 4.1, 5.5], "RPBE": [9.1, 9.9, 10.4], "range": [9.7, 8.1, 6.8], "range_without_RPBE": [2.8, 2.3, 1.9]}}, "from_the_gas": {"about": "Of an ideal gas that is trapped at every collision, and then either leaves or takes this step, on 15 sites a nm². It assumes a free way to where the path begins, which may be a ready hole in the layer, so the real chance may be orders of magnitude lower.", "collisions_per_site_and_s_at_10_Pa": [5000.0, 4500.0, 4200.0], "log10_chance_per_collision_if_the_way_in_is_free": {"rev-vdW-DF2": [-9.3, -8.7, -8.3], "r²SCAN+rVV10": [-11.2, -10.3, -9.6], "optB88-vdW": [-5.9, -5.9, -5.9], "RPBE": [-25.0, -21.7, -19.3], "range": [19.1, 15.8, 13.4], "range_without_RPBE": [5.3, 4.4, 3.7]}}}, "in_rev-vdW-DF2": {"apart": {"Sc(Me-amd)Cp2*": "C to 1 Sc (×5)"}, "along_the_path": {"before": {"eV_against_the_top_on_the_structures_mesh": -1.03, "parting_C2–H3_Å": 1.12, "bonded": "no bond to the slab"}, "top": {"eV_against_the_top_on_the_structures_mesh": 0.0, "parting_C2–H3_Å": 1.98, "bonded": "H to 1 Al and 1 Sc"}, "after": {"eV_against_the_top_on_the_structures_mesh": -0.54, "parting_C2–H3_Å": 3.37, "bonded": "C to 1 Al and 1 Sc; H to 1 Al and 1 Sc; H to 1 Sc"}}, "at_the_top": {"bonds_to_the_slab_Å": {"H3–Al(s)": [1.81], "H3–Sc(s)": [2.06]}, "own_bonds_Å": {"Sc1–N6": 2.24, "C2–N6": 1.34, "Sc1–C7": 2.66, "N6–C7": 1.37, "C7–C8": 1.49, "Sc1–N12": 2.19, "C7–N12": 1.33, "N12–C13": 1.44, "Sc1–C17": 2.47, "Sc1–C19": 2.48, "C17–C19": 1.42, "Sc1–C21": 2.5, "C19–C21": 1.42, "Sc1–C23": 2.5, "C21–C23": 1.42, "Sc1–C25": 2.48, "C17–C25": 1.42, "C23–C25": 1.42, "Sc1–C27": 2.5, "Sc1–C29": 2.49, "C27–C29": 1.42, "Sc1–C31": 2.5, "C29–C31": 1.42, "Sc1–C33": 2.5, "C31–C33": 1.42, "Sc1–C35": 2.5, "C27–C35": 1.42, "C33–C35": 1.42}, "bader_charge_e": -0.63, "bader_charges_e": {"Sc1": 1.78, "C2": 0.41, "N6": -1.25, "C7": 0.95, "C8": -0.02, "N12": -1.19, "C13": 0.37, "C17": -0.16, "C19": -0.14, "C21": -0.15, "C23": -0.16, "C25": -0.16, "C27": -0.13, "C29": -0.16, "C31": -0.13, "C33": -0.17, "C35": -0.13}, "work_function_eV": {"the_layer_alone": 3.23, "with_it": 2.98}, "wavenumbers_cm-1": "204i 22 27 38 43 47 51 58 63 86 97 109 127 142 162 206 213 223 234 244 245 282 293 304 324 344 366 386 494 519 560 567 604 605 609 611 649 754 764 765 769 774 777 797 830 834 834 834 866 866 869 877 927 950 993 1002 1005 1007 1009 1047 1048 1051 1053 1073 1093 1103 1119 1124 1126 1147 1243 1249 1277 1338 1352 1355 1357 1358 1364 1388 1406 1407 1423 1426 1429 1431 1439 1443 1455 1512 2812 2872 2922 2944 2981 2996 3045 3086 3101 3112 3115 3115 3118 3121 3131 3134 3141 3150", "to_the_nearest_spectators_Å": ["H15–H(l) 2.36", "H11–H(l) 2.37", "H4–H(l) 2.39"], "structure_Å": "Sc1 0.00 0.00 5.12; C2 -2.16 -1.27 2.78; H3 -1.26 -1.38 1.02; H4 -1.74 -2.27 2.79; H5 -3.20 -1.17 2.43; N6 -1.62 -0.36 3.62; C7 -2.24 0.82 3.94; C8 -3.59 1.17 3.44; H9 -3.60 1.21 2.33; H10 -3.95 2.13 3.82; H11 -4.32 0.38 3.72; N12 -1.51 1.54 4.79; C13 -1.97 2.81 5.30; H14 -2.86 2.71 5.95; H15 -2.23 3.52 4.49; H16 -1.17 3.27 5.90; C17 1.71 -0.08 3.34; H18 1.55 -0.78 2.52; C19 1.24 1.26 3.38; H20 0.66 1.76 2.61; C21 1.64 1.82 4.62; H22 1.41 2.83 4.97; C23 2.34 0.83 5.35; H24 2.77 0.95 6.34; C25 2.39 -0.35 4.55; H26 2.86 -1.29 4.82; C27 -1.43 -0.44 7.13; H28 -2.27 0.22 7.32; C29 -0.10 -0.25 7.60; H30 0.25 0.57 8.22; C31 0.68 -1.34 7.12; H32 1.74 -1.49 7.31; C33 -0.15 -2.17 6.34; H34 0.16 -3.09 5.84; C35 -1.46 -1.62 6.35; H36 -2.33 -2.03 5.84; Sc(s) -2.46 -0.38 -0.32; Al(s) -0.20 -2.16 -0.23; H(l) -2.49 5.34 3.01; H(l) -5.68 -1.48 3.21; H(l) -0.06 -3.78 3.56"}}, "notes": ["In RPBE the reactant lies above the free molecule at this structure, so barriers and rates from that state mean little there."], "run_times": ["a search for a fragment's layers with the learned potential PET-MAD (247 atoms): 7,625 s on 16 vCPUs (AMD EPYC).", "anneals by molecular dynamics, and relaxations with a learned potential, and not DFT (172 atoms): 114 s on one shared H100.", "relaxations with a learned potential, and not DFT (172 atoms): 2 s on one shared H100.", "rev-vdW-DF2 relaxation of a slab in our DFT code, 4 runs (172 atoms): 374 to 449 s each on 16 vCPUs (AMD EPYC).", "rev-vdW-DF2 single point on a slab in our DFT code, with a search for lower electronic states, 4 runs (172 to 208 atoms): 64 to 656 s each on 16 vCPUs (AMD EPYC, Intel Xeon).", "a search for a fragment's poses with the learned potential PET-MAD (148 atoms): 2,035 s on 16 vCPUs (AMD EPYC).", "a search for a step's saddles with the learned potential PET-MAD, 3 runs (148 to 208 atoms): 1,243 to 4,216 s each on 16 vCPUs (AMD EPYC, Intel Xeon).", "a search for a fragment's poses among spectators with the learned potential PET-MAD (208 atoms): 1,309 s on 16 vCPUs (Intel Xeon).", "rev-vdW-DF2 search for a saddle and its ends in our DFT code, with the learned potential PET-MAD choosing the steps, 2 runs (208 atoms): 1,173 to 4,740 s each on 16 vCPUs (AMD EPYC, Intel Xeon).", "r²SCAN+rVV10 single point on a slab in our DFT code, with a search for lower electronic states, 2 runs (172 to 208 atoms): 177 to 457 s each on 16 vCPUs (AMD EPYC, Intel Xeon).", "optB88-vdW single point on a slab in our DFT code, with a search for lower electronic states, 2 runs (172 to 208 atoms): 78 to 94 s each on 16 vCPUs (AMD EPYC).", "RPBE single point on a slab in our DFT code, with a search for lower electronic states, 2 runs (172 to 208 atoms): 41 to 53 s each on 16 vCPUs (AMD EPYC).", "rev-vdW-DF2 force constants of an adsorbate by finite differences in our DFT code, 6 runs (208 atoms): 1,116 to 2,678 s each on 16 vCPUs (AMD EPYC, Intel Xeon)."]}